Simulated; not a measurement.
{"formula": "Ta3Ge", "space_group": "P4_2/n", "property": "electric field gradients and quadrupole couplings", "method": {"name": "r²SCAN", "program": "dft", "known_error": "In our tests on 74 crystals, 83 quadrupole couplings of various elements lay typically 10% from the measured ones, and within 25% four times in five, though small ones can be far off."}, "notes": ["The gradients are for atoms at rest. Vzz is the tensor's principal value of largest size. A coupling is the size of eQVzz/h, for the isotope's tabulated quadrupole moment Q (Stone, IAEA, INDC(NDS)-0833, 2021). A site's number counts its element's sites in the structure's order.", "Spin–orbit coupling is left out, which can move the gradients at and beside Ta. In our tests it moved some heavy elements' by next to nothing, and Bi's in Bi₂Se₃ by over half."], "caution": "Some of these results are doubtful; see the notes after them.", "values": {"sites": {"Ta1": {"Vzz_1e21_V_per_m2": -17.3, "asymmetry": 0.45, "isotope": "181Ta", "quadrupole_coupling_size_MHz": 1330, "highest_NQR_line_MHz": 279}, "Ta2": {"Vzz_1e21_V_per_m2": -25.2, "asymmetry": 0.57, "isotope": "181Ta", "quadrupole_coupling_size_MHz": 1931, "highest_NQR_line_MHz": 400}, "Ta3": {"Vzz_1e21_V_per_m2": 12.4, "asymmetry": 0.65, "isotope": "181Ta", "quadrupole_coupling_size_MHz": 949, "highest_NQR_line_MHz": 194}, "Ge": {"Vzz_1e21_V_per_m2": 4.92, "asymmetry": 0.24, "Vzz_axis": "towards a neighbouring Ta", "isotope": "73Ge", "quadrupole_coupling_size_MHz": 23.3, "highest_NQR_line_MHz": 3.87}}}, "structure": {"origin_choice": 2, "cell": {"a": 10.254, "c": 5.249}, "sites": [["Ta", "8g", 0.0375, 0.562, 0.2349], ["Ta", "8g", 0.1007, 0.2323, 0.03], ["Ta", "8g", 0.151, 0.6647, 0.7169], ["Ge", "8g", 0.0463, 0.2213, 0.5336]], "relaxed_in": "r²SCAN", "starting_structure": "a calculated one from the Materials Project"}, "ground_state": {"method": "r²SCAN", "program": "dft", "energy_above_hull_meV_per_atom": 0, "magnetic_order": "none"}, "notes_on_the_results": {"notes": ["By Löwdin's projections, Ge's p orbital along the axis of Vzz holds 1.04 electrons, and the two across it 1.09 each on average. These counts move charge from anions to cations, so they compare only between sites with like neighbours, and to about 0.03 electron. In our tests an imbalance of under 0.2 electron followed the gradient poorly.", "At Ta1, Ta2 and Ta3, a coarser mesh of k-points may change the gradient by up to a quarter, or by 0.04 × 10²¹ V/m² where it is small.", "The remaining notes are on the crystal's structure and ground state.", "Only estimates put some other structures of this formula higher, so one may still be lower. They rest partly on a stored DFT result in the DFT code's r²SCAN+rVV10, shifted by a fit to the scale of the DFT code's r²SCAN, and partly on a structure that a learned potential relaxed, and DFT didn't."]}, "run_times": {"this_property": ["r²SCAN single point with electric field gradients, 2 runs (32 atoms): 18 s (90 k-points) and 34 s (180 k-points) on 16 vCPUs (AMD EPYC).", "r²SCAN single point (32 atoms, 160 k-points): 39 s on 16 vCPUs (AMD EPYC).", "Together these used 24 vCPU-minutes."]}}